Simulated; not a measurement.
{"formula": "TiCuAl2", "space_group": "P4/mmm", "property": "orbital make-up of the electronic states", "method": {"name": "r²SCAN, with Löwdin's projections of the states", "program": "our DFT code", "known_error": "In our tests on 61 crystals, our DFT code and VASP agreed within 0.05 eV on a centre and 1 point on a share nine times in ten, but another choice of orbitals often changes a share by 10 to 60% of itself, and typically moves a centre by 0.1 eV, or by 0.3 for an early metal's d and 0.7 for a metal's p."}, "notes": ["Our DFT code projects the states on free atoms' orbitals, made orthogonal by Löwdin's method, and our own script averages over energy, so counts and shares are approximate.", "A shell's centre is the mean energy of the middle 80% of its filled states, over all its element's atoms, and its marks are the means around their 10% and 90% points. Its count includes its share of the bonds, so a formally empty shell has one too.", "Energies are from the Fermi level, and states are counted down to −12 eV, or −17 for Ti 3d and Al 3p. A shell may have gaps between its marks, so its centre is a mean and needn't be a level. Weight in a distant band can pull a mark far out, and the centre too.", "Densities of states are of both spins, and are converged to about 5%, except beside narrow peaks and in dips. Those at the Fermi level are averaged over about 0.1 eV, so beside a steep edge they take in its tail.", "The rest of the states lies in shells that aren't named, such as most elements' outer s, or in no orbital, as between the atoms. Most metals' empty p shells aren't projected on, so their neighbours' counts and shares take in part of that weight."], "values": {"filled_shells": {"Ti 3d": {"electrons_per_atom": 3.2, "centre_eV": -1.63, "lower_mark_eV": -4.6, "upper_mark_eV": -0.3}, "Cu 3d": {"electrons_per_atom": 9.7, "centre_eV": -3.37, "lower_mark_eV": -4.2, "upper_mark_eV": -2.2}, "Al 3p": {"electrons_per_atom": 2.4, "centre_eV": -3.44, "lower_mark_eV": -7.3, "upper_mark_eV": -0.8}}, "states_at_the_fermi_level_per_eV_per_atom": 0.43, "mean_states_per_eV_per_atom_in_ranges_from_the_fermi_level": {"−1.5 to 0 eV": 0.62, "−0.3 to 0 eV": 0.51, "0 to 0.3 eV": 0.39, "0 to 1.5 eV": 0.41}, "shares_at_the_fermi_level_percent": {"Ti 3d": 64, "Al 3p": 20, "Cu 3d": 7, "the rest": 8}, "states_at_the_fermi_level_per_eV_per_atom_of_its_element": {"Ti 3d": 1.1, "Cu 3d": 0.13, "Al 3p": 0.17}}, "structure": {"cell": {"a": 3.925, "c": 3.752}, "sites": [["Ti", "1a", 0, 0, 0], ["Cu", "1c", 0.5, 0.5, 0], ["Al", "2e", 0, 0.5, 0.5]], "relaxed_in": "r²SCAN", "starting_structure": "a calculated one, made by putting other elements into a structure from the Materials Project or the Crystallography Open Database and relaxing it with the learned potential PET-OMat"}, "ground_state": {"method": "r²SCAN", "program": "our DFT code", "energy_above_hull_meV_per_atom": 0, "magnetic_order": "none"}, "notes_on_the_results": {"notes": ["Within 1.5 eV of the Fermi level the density of states, per eV and atom and averaged over about 0.1 eV, is highest (0.90) at −1.05 eV. Within 1.5 eV of the Fermi level it is lowest (0.26) at +0.80 eV."]}, "run_times": {"this_property": ["Our DFT code, r²SCAN single point with density of states (4 atoms, 810 k-points, 5,202-point k-mesh for the density of states): 15 s on 4 vCPUs (AMD EPYC)."]}}